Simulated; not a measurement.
{"formula": "Ca3P2F", "space_group": "C2/c", "property": "refractive index and optical absorption", "method": {"name": "r²SCAN by independent particles, moved to HSE06's gap, without excitons, local fields, phonons or spin–orbit coupling", "program": "dft", "known_error": "In our tests on 54 crystals with direct gaps over 1.2 eV, it missed the refractive index measured below the gap by 3% on average, while Abbe numbers were about a quarter too high, and absorption near the edge was often only half the measured."}, "notes": ["Local fields, which are strong in a molecule or a molecular ion, would lower the index most along its bonds, and can halve the birefringence.", "The onsets share the error of HSE06's gap. In our tests on 150 semiconductors to which it gave 1 to 4 eV, HSE06 missed the measured gap by 0.3 eV on average, and was up to about 1 eV too narrow in ionic ones.", "Coordinates of k are in the reciprocal axes of the conventional cell.", "The remaining notes are on the crystal's structure and ground state.", "The gap in r²SCAN is typically 20 to 30% too narrow, by our tests."], "structure": {"cell": {"a": 5.886, "b": 13.598, "c": 13.561, "beta": 100.15}, "sites": [["Ca", "4e", 0, 0.0003, 0.25], ["Ca", "4e", 0, 0.6169, 0.25], ["Ca", "8f", 0.1826, 0.3132, 0.3743], ["Ca", "8f", 0.2417, 0.0844, 0.0149], ["P", "8f", 0.1494, 0.1936, 0.8176], ["P", "8f", 0.2384, 0.107, 0.4253], ["F", "8f", 0.2079, 0.4973, 0.3371]], "relaxed_in": "r²SCAN", "starting_structure": "a calculated one from the Alexandria database"}, "values": {"refractive_index_at_long_wavelengths": 2.46, "electronic_permittivity": 6.04, "refractive_index_at_589_nm": 2.75, "refractive_index_at_589_nm_by_polarisation": {"at 40° from a": 2.63, "along b": 2.67, "at 50° from c": 2.95}, "birefringence_at_long_wavelengths": 0.197, "birefringence_at_589_nm": 0.316, "abbe_number": null, "onset_of_direct_absorption_at_1_per_μm_eV": 2.24, "onset_above_band_gap_eV": 0.29, "onset_of_direct_absorption_at_10_per_μm_eV": 3.08, "direct_absorption_at_589_nm_per_μm": 0, "efficiency_of_an_ideal_solar_cell_0.5_μm_thick_by_direct_absorption_percent": 14.6}, "ground_state": {"method": "r²SCAN", "program": "dft", "energy_above_hull_meV_per_atom": 73, "magnetic_order": "none"}, "notes_on_the_results": {"notes": ["Every transition is moved up by 0.48 eV, which makes the least direct gap 2.17 eV, as in HSE06. The band gap in HSE06 is 1.95 eV, and without phonons nothing is absorbed between the two.", "The transition across r²SCAN's least direct gap, at a point near k = (0.38, 0.18, −0.38), is weak: its Kane energy 2|p|²/m is 0.03 eV, as a mean over polarisations. The first transition at that point whose mean Kane energy is 1 eV or more lies 1.50 eV higher.", "Some polarisation reaches 1 per μm at 2.19 eV, and at 2.44 eV all of them do, a spread of 0.24 eV. The first polarisation lies along b and the last at 31° from c, 90° apart.", "Up to 9 eV, the mean ε₂, smoothed by 0.1 eV, has peaks of 8.2 at 4.0 eV and 8.0 at 4.9 eV.", "The mean index rises by 0.2272 from 656 to 486 nm, for an Abbe number of 7.7, which doesn't count, since the crystal absorbs at or near those wavelengths.", "Sunlight (AM1.5G) offers 15.6 mA/cm² above the band gap of 1.95 eV, of which a film 500 nm thick on a mirror, with no reflection at its front, absorbs 9.7 by direct transitions. With only the radiative loss of a perfect absorber with that gap, a film's efficiency would be 14.6%."]}, "run_times": {"this_property": ["HSE06 single point with band energies (24 atoms, 30 k-points, bands at 6 k-points): 31 s on 32 vCPUs (AMD EPYC).", "r²SCAN single point with independent-particle optics (24 atoms, 30 k-points, 254 bands, k·p interpolation between the k-points): 2.2 min on 4 vCPUs (AMD EPYC).", "r²SCAN single point with independent-particle optics (24 atoms, 30 k-points, 1 k-point for the optics, 100 empty bands): 45 s on 4 vCPUs (AMD EPYC).", "Together these used 28 vCPU-minutes."]}}